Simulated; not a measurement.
{"formula": "Ti2Nb2VB6", "space_group": "Cmmm", "property": "optical response and colour of a metal", "method": {"name": "r²SCAN", "program": "dft", "known_error": "In our tests on 21 metals, its reflectance near 633 nm missed the measured one by 4 percentage points in the median, but by 19 to 28 in copper, TiN and AuAl₂, and in an earlier test by 38 in VN."}, "notes": ["The spectrum is that of independent particles, without local fields or spin–orbit coupling. The free electrons' damping isn't calculated, but taken as 0.1 eV. The transitions between bands are smeared by 0.1 eV, and their lifetimes, which would smooth peaks and dips, are left out.", "A reflectance is a flat surface's at normal incidence, and the colour is that of its mirror reflection in daylight. They and ε are means over polarisations. The film is free-standing and has that mean ε, and the sunlight is AM1.5G. The sphere is far smaller than the wavelength, and a value for a range is a mean over photon energy.", "The lowest plasmon is taken as the first energy at which ε₁ rises through zero with an ε₂ under 2, or under 5 if that zero is sharp. The strongest peak of energy loss can lie far higher. Over 8 eV ε₁ often grazes zero, so the plasmon can be many eV wide, and another zero could have counted. Its energy hasn't been tested against measurement."], "values": {"unscreened_plasma_energy_of_free_electrons_eV": 3.4, "least_unscreened_plasma_energy_over_polarisations_eV": 2.49, "polarisation_of_plasmon_and_onset": "along a", "lowest_plasmon_eV": 22.27, "interband_onset_eV": null, "reflectance_percent": {"450 nm": 46, "550 nm": 47, "633 nm": 51, "650 nm": 51}, "permittivity_at_633_nm": {"ε1": 2.4, "ε2": 19}, "interband_ε2": {"0.5 eV": 60, "0.75 eV": 47, "1 eV": 38, "1.25 eV": 33, "1.5 eV": 24, "2 eV": 18, "3 eV": 16, "5 eV": 11}, "colour_CIELAB": {"L*": 74, "a*": 3, "b*": 2, "C*": 4}, "sunlight_absorbed_by_an_opaque_piece_percent": 45, "daylight_through_a_10_nm_film_percent": 27, "width_of_hyperbolic_range_eV": 0.0, "absorption_of_a_small_sphere_in_water_um2_per_um3": {"400 to 700 nm": 13, "700 to 1350 nm": 5.2}, "mean_interband_ε2_from_800_to_2500_nm": 39}, "structure": {"cell": {"a": 3.066, "b": 22.421, "c": 3.229}, "sites": [["Ti", "4i", 0, 0.3889, 0], ["Nb", "4j", 0, 0.1921, 0.5], ["V", "2a", 0, 0, 0], ["B", "4i", 0, 0.2719, 0], ["B", "4j", 0, 0.0786, 0.5], ["B", "4j", 0, 0.4617, 0.5]], "relaxed_in": "r²SCAN", "starting_structure": "a calculated one from the Open Quantum Materials Database"}, "ground_state": {"method": "r²SCAN", "program": "dft", "energy_above_hull_meV_per_atom": 82, "magnetic_order": "none"}, "notes_on_the_results": {"notes": ["The free electrons' plasma energy is 3.40 eV (4.1 along a, 2.5 along b and 3.5 along c). The plasmon is given for light polarised along a, where the crystal conducts best. That polarisation's ε₁ first rises through zero at 1.64 eV, but with an ε₂ of 17 that is too damped to count as a plasmon. The lowest zero that is sharp, or has little loss, is the plasmon at 22.27 eV.", "For light polarised along a, the ε₂ of the transitions between bands is already over 1 at 0.3 eV, the lowest energy that is looked at, so no onset is given. A clear window, in which it stays under 1 just above the plasmon, is looked for only where the plasmon lies under 5 eV.", "At 633 nm, by axis, ε is 3.3 + 17i along a, −0.49 + 21i along b and 4.4 + 20i along c. Depending on the polarisation, it reflects 48% along a, 55% along b and 51% along c, a contrast of 7 points.", "The absorption of a small sphere of it in water has no strong, clear peak between 0.5 and 5 eV, but rises to 43 μm² per μm³ by 5 eV. The sphere's plasmon needs ε₁ near −3.5 and a small ε₂.", "From 4.11 eV to 5.82 eV, ε₁ is negative for one polarisation and positive for another, and that is the widest of several such stretches. But to count as hyperbolic it has to be larger in size than ε₂ in both, and no such range is 0.05 eV wide. Within that stretch it comes nearest at 4.45 eV, where ε is 0.03 + 11i along a, 1.2 + 13i along b and −1.4 + 15i along c."]}, "run_times": {"this_property": ["r²SCAN single point with independent-particle optics (11 atoms, 630 k-points, 315-point k-mesh for the optics, 105 bands, k·p interpolation between the k-points): 1.9 min on 4 vCPUs (Intel Xeon)."]}}